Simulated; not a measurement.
{"case": "As in place of Si at the interface of NiSi₂(111) on Si(111), type A", "method": "The results below are calculated by density functional theory, and not measured. Each follows the name of its functional. The learned potential PET-MAD relaxed 190 starting structures. From its lowest and displacements of the best, r²SCAN in our DFT code (PAW, 500 eV, Gaussian smearing of 0.1 eV) relaxed 16 to 0.02 eV/Å on a shifted 3×3 k-mesh, and gave the listed sites' values on 6×6. The slab has a dipole correction. Its two ends are held, at the distance that PET-MAD's relaxation or else the clean cell gave, unless r²SCAN's stress across it was over 0.3 GPa and so reset that. HSE06, also in our DFT code, ran on the whole cell at r²SCAN's structures. Its value is its difference from r²SCAN on 4×4, added to r²SCAN's. Taking that on 3×3 instead moves the energies and shifts that are given by up to 0.06 eV. Band edges are the bulk crystal's in the same functional, placed in the cell by the potential at its atoms. For the lower density, only each region's lowest site, and any undistorted rival of a distorted one, were relaxed again by r²SCAN in a wider cell, with spin where they had it and values on 3×3. The meshes leave a change of under about 0.03 eV between the densities unresolved. A site has spin only where a moment is given. Nothing has spin–orbit coupling.", "check_against_measurements": "This method failed its check against measurements: r²SCAN missed 14 segregation and partition energies at silicides and germanides by 0.46 eV (root mean square), against 0.28 eV for guessing zero, though nearly all of those rest on one study each and about half weren't at equilibrium. Its shifts at the lowest site missed 22 measured changes in the effective barrier, mostly at unknown densities of dopant, by 0.26 eV, against 0.29 eV for guessing no change, and had the right sign for only 11 of the 15 that were 0.1 eV or more. No measurement tested the segregation energy from the semiconductor's interior, which site is lowest, the barriers themselves, or any value in HSE06 or at the lower density.", "numerical_checks": "In 24 cases at contacts, r²SCAN single points in VASP came within 0.08 eV of our DFT code's for one segregation energy each and any shift, and a finer k-mesh moved those by up to 0.04 eV. A longer search found no lower site for that energy but for a form of Se in Si that only a dense sheet can take. A slab thinner by a fifth moved four dopants' energies at one contact by up to 0.07 eV from the semiconductor's interior and 0.13 eV from the metal's.", "limits": "This is one ordered interface at 0 K, with one dopant atom in each cell. It has no steps, dislocations, vacancies, clusters or second phases, which can dominate a real sample, and nothing tests whether so much of the dopant would dissolve.", "interface": "Calculated figures here are r²SCAN's, unless another method is named. NiSi₂ (fluorite type, space group Fm-3m, with a = 5.39 Å before straining) is laid with its (111) face on Si(111), and its [1 0 −1] direction along the semiconductor's [1 0 −1]. The semiconductor has r²SCAN's own lattice, and the contact is strained to fit it, by +1.1% both along that direction and across it. That leaves it under a mean tension of 2.3 GPa, which a relaxed film lacks. That stress lowers a dopant's energy inside the contact by about 0.07 eV for each 5 Å³ that it adds, and does the opposite for one that shrinks the crystal. The Si ends in a plane of 4 Si. The next plane has 4 Si, and the one over it 4 Ni. The bonds from the semiconductor to the contact, up to 1.2 times the sum of the covalent radii, are 4 Si–Si of 2.34 Å. In type A the two crystals have the same orientation. Each Ni atom at the interface has seven Si neighbours. The slab has 29 Å of the semiconductor under 14 Å of the contact. The contact's far face is held on the strained crystal's sites, and is bare. Hydrogen closes every bond of the semiconductor's far face. The learned potential PET-MAD searched over where each crystal ends and how the two lie, with single atoms of Ni and Si added or removed, and r²SCAN relaxed 3 of its lowest structures. The lowest of those was taken. Short anneals with that potential then found no lower arrangement of the same atoms. The search may have missed a lower structure, and kept only abrupt ones, so any mixing or further reaction of the two crystals is left out. The structure wasn't compared with a measured one.", "definitions": "The segregation energy is that of the cell with As on the lowest site found at the interface, less that with it on the lowest found in one side's interior, both in place of Si. It is negative where the dopant prefers the interface, which reaches from about 4.5 Å under the boundary to 3.4 Å over it. The boundary is the height at which Si, below, meets NiSi₂. The energies in sites count from that lowest site at the interface. Every cell is neutral and has one dopant, so in an interior too the dopants form a sheet. Its carriers can pass to the other side, 1 to 2 nm away, so that reference isn't a bulk crystal's at a set Fermi level. The shift is the doped cell's barrier for electrons less the clean cell's, from the electrostatic potential at the deep atoms of each side, so that it includes any band bending in the first 1 to 2 nm. The barrier for holes changes by as much the other way. A barrier lies between the Fermi level and a band edge of bulk Si, and is negative where the Fermi level is in that band. As was also tried in place of Ni or as an interstitial, with DFT only where the potential put that near the lowest. Sites that replace different atoms are compared at the chemical potentials that the crystals Si and NiSi₂ set.", "warnings": ["Some of these results are doubtful; see the notes after them."], "dopant_density_in_1e14_per_cm2": 1.95, "segregation_energy_eV": {"from the interior of Si": {"r2SCAN": -0.43, "HSE06": -0.53}, "from the interior of NiSi₂": {"r2SCAN": -0.87, "HSE06": -0.79}}, "electron_barrier_shift_eV": {"r2SCAN": -0.5, "HSE06": -0.66}, "lowest_site_at_the_interface": {"relaxed_in": "r2SCAN", "place": "the first atomic layer of Si", "sort": "in place of Si", "height_over_the_boundary_A": -1.2, "neighbours": "4 Si at 2.42 Å", "replaces_atom": 72}, "partition_energy_eV": {"inside NiSi₂ less inside Si": {"r2SCAN": 0.44, "HSE06": 0.26}}, "barriers_eV": {"r2SCAN": {"clean": {"for electrons": 0.53, "for holes": 0.25}, "doped": {"for electrons": 0.03, "for holes": 0.75}}, "HSE06": {"clean": {"for electrons": 0.71, "for holes": 0.44}, "doped": {"for electrons": 0.05, "for holes": 1.1}}}, "at_a_lower_density_in_r2SCAN": {"dopant_density_in_1e14_per_cm2": 0.49, "segregation_energy_eV": {"from the interior of Si": -0.47, "from the interior of NiSi₂": -0.99}, "electron_barrier_shift_eV": -0.15, "neighbours_at_the_interface": "4 Si at 2.41 to 2.42 Å"}, "sites": [{"relaxed_in": "r2SCAN", "place": "the interior of Si", "sort": "in place of Si", "height_over_the_boundary_A": -14.5, "neighbours": "4 Si at 2.43 to 2.44 Å", "replaces_atom": 36, "counts_as_the_interface": false, "energy_eV": {"r2SCAN": 0.43, "HSE06": 0.53}, "raises_the_upper_ends_levels_against_the_lowers_by_eV": {"r2SCAN": 0.61}}, {"relaxed_in": "r2SCAN", "place": "the sixth atomic layer of Si", "sort": "in place of Si", "height_over_the_boundary_A": -8.2, "neighbours": "4 Si at 2.42 to 2.44 Å", "replaces_atom": 40, "counts_as_the_interface": false, "energy_eV": {"r2SCAN": 0.37}, "raises_the_upper_ends_levels_against_the_lowers_by_eV": {"r2SCAN": 0.55}}, {"relaxed_in": "r2SCAN", "place": "the third atomic layer of Si", "sort": "in place of Si", "height_over_the_boundary_A": -4.3, "neighbours": "4 Si at 2.43 to 2.44 Å", "replaces_atom": 70, "counts_as_the_interface": true, "energy_eV": {"r2SCAN": 0.25, "HSE06": 0.3}, "electron_barrier_shift_eV": {"r2SCAN": -0.53, "HSE06": -0.7}}, {"relaxed_in": "r2SCAN", "place": "the second atomic layer of Si", "sort": "in place of Si", "height_over_the_boundary_A": -2.0, "neighbours": "4 Si at 2.41 to 2.44 Å", "replaces_atom": 71, "counts_as_the_interface": true, "energy_eV": {"r2SCAN": 0.0, "HSE06": 0.02}, "electron_barrier_shift_eV": {"r2SCAN": -0.53, "HSE06": -0.7}}, {"relaxed_in": "r2SCAN", "place": "the first atomic layer of Si", "sort": "in place of Si", "height_over_the_boundary_A": -1.2, "neighbours": "4 Si at 2.42 Å", "replaces_atom": 72, "counts_as_the_interface": true, "energy_eV": {"r2SCAN": 0.0, "HSE06": 0.0}, "electron_barrier_shift_eV": {"r2SCAN": -0.5, "HSE06": -0.66}}, {"relaxed_in": "r2SCAN", "place": "the first atomic layer of NiSi₂", "sort": "in place of Si", "height_over_the_boundary_A": 1.0, "neighbours": "1 Si at 2.36 Å and 3 Ni at 2.41 to 2.42 Å", "replaces_atom": 73, "counts_as_the_interface": true, "energy_eV": {"r2SCAN": 0.18}, "electron_barrier_shift_eV": {"r2SCAN": -0.2}}, {"relaxed_in": "r2SCAN", "place": "the interior of NiSi₂", "sort": "in place of Si", "height_over_the_boundary_A": 7.3, "neighbours": "4 Ni at 2.40 to 2.41 Å", "replaces_atom": 92, "counts_as_the_interface": false, "energy_eV": {"r2SCAN": 0.87, "HSE06": 0.79}}, {"relaxed_in": "r2SCAN", "place": "the interior of NiSi₂", "sort": "in place of Si", "height_over_the_boundary_A": 8.8, "neighbours": "4 Ni at 2.39 to 2.42 Å", "replaces_atom": 115, "counts_as_the_interface": false, "energy_eV": {"r2SCAN": 0.92}}], "change_in_an_electrons_potential_energy": {"about": "In r²SCAN, with the dopant on that lowest site: the median over the other atoms in slices of 4 Å, against the deep atoms of Si.", "height_over_the_boundary_A": [-30, -27, -22, -17, -14, -10, -6, -2, 2, 6, 10, 14], "eV": [0.0, 0.0, 0.0, 0.0, -0.01, -0.02, -0.06, 0.02, 0.35, 0.48, 0.5, 0.5]}, "structures": {"about": "Cartesian positions in Å, both relaxed in r²SCAN. The doped one has the lowest site at the interface, and began from PET-MAD's relaxed structure. Atoms count from 1.", "cell": [[7.6993, 0.0, 0.0], [-3.8496, 6.6678, 0.0], [0.0, 0.0, 59.6805]], "boundary_z": 38.21, "held_atoms": [1, 2, 8, 9, 15, 16, 22, 23, 29, 30, 31, 32, 117, 119, 120, 125, 127, 128, 133, 135, 136, 141, 143, 144], "clean": ["Si -1.917 3.330 7.995", "Si 0.008 4.442 8.755", "Si 0.009 4.441 11.109", "Si 1.934 5.553 11.896", "Si 1.935 5.552 14.252", "Si -3.840 6.664 15.038", "Si -3.839 6.663 17.395", "Si -3.842 6.665 7.995", "Si 1.932 1.108 8.755", "Si 1.934 1.107 11.109", "Si 3.859 2.219 11.896", "Si 3.860 2.219 14.252", "Si -1.915 3.330 15.038", "Si -1.914 3.330 17.395", "Si 1.932 3.331 7.995", "Si 3.857 4.442 8.754", "Si 3.859 4.441 11.109", "Si -1.916 5.553 11.896", "Si -1.915 5.552 14.252", "Si 0.010 6.664 15.038", "Si 0.011 6.664 17.395", "Si 0.008 6.664 7.995", "Si 5.782 1.108 8.755", "Si 5.784 1.107 11.109", "Si 0.009 2.219 11.896", "Si 0.010 2.218 14.252", "Si 1.935 3.330 15.038", "Si 1.936 3.330 17.395", "H -1.917 3.330 6.500", "H -3.842 6.665 6.500", "H 1.932 3.330 6.500", "H 0.008 6.664 6.500", "Si 1.935 1.107 18.181", "Si 1.936 1.107 20.538", "Si 3.861 2.218 21.324", "Si 3.862 2.218 23.681", "Si -1.913 3.329 24.467", "Si -1.912 3.329 26.825", "Si 0.013 4.441 27.611", "Si 0.014 4.440 29.968", "Si 1.938 5.552 30.753", "Si 0.011 4.441 18.181", "Si 0.012 4.441 20.538", "Si 1.936 5.552 21.324", "Si 1.937 5.552 23.681", "Si -3.837 6.663 24.467", "Si -3.837 6.663 26.825", "Si 1.937 1.107 27.610", "Si 1.939 1.106 29.968", "Si 3.863 2.218 30.753", "Si 5.785 1.107 18.181", "Si 5.786 1.107 20.538", "Si 0.011 2.218 21.324", "Si 0.012 2.218 23.681", "Si 1.937 3.329 24.467", "Si 1.938 3.329 26.825", "Si 3.862 4.441 27.610", "Si 3.863 4.440 29.968", "Si -1.912 5.552 30.753", "Si 3.860 4.441 18.181", "Si 3.861 4.441 20.538", "Si -1.914 5.552 21.324", "Si -1.912 5.552 23.681", "Si 0.012 6.663 24.467", "Si 0.013 6.663 26.825", "Si 5.787 1.107 27.610", "Si 5.788 1.106 29.968", "Si 0.013 2.218 30.753", "Si 1.939 5.551 33.111", "Si -3.836 6.663 33.896", "Si -3.832 6.661 36.256", "Si 1.942 1.105 37.035", "Si 1.973 1.087 39.379", "Si 3.864 2.217 33.111", "Si -1.912 3.329 33.896", "Si -1.907 3.327 36.256", "Si 0.017 4.439 37.035", "Si 0.048 4.421 39.379", "Si -1.911 5.551 33.111", "Si 0.013 6.663 33.896", "Si 0.018 6.661 36.256", "Si 5.791 1.105 37.035", "Si 5.822 1.087 39.379", "Si 0.014 2.218 33.111", "Si 1.938 3.329 33.896", "Si 1.943 3.327 36.256", "Si 3.866 4.439 37.035", "Ni -1.877 5.532 40.201", "Si -1.860 5.523 42.435", "Si 1.974 3.309 40.756", "Ni -3.786 6.634 43.185", "Si -3.802 6.644 45.497", "Si 0.060 4.414 43.909", "Ni 0.047 2.198 40.202", "Si 0.064 2.189 42.435", "Si 0.049 6.643 40.756", "Ni -1.861 3.300 43.185", "Si -1.877 3.310 45.497", "Si 1.985 1.080 43.909", "Ni 1.972 5.532 40.202", "Si 1.989 5.523 42.435", "Si -1.876 3.309 40.756", "Ni 0.064 6.634 43.185", "Si 0.048 6.644 45.497", "Si 3.910 4.414 43.909", "Ni 3.897 2.198 40.201", "Si 3.914 2.189 42.435", "Si -3.801 6.642 40.756", "Ni 1.989 3.301 43.185", "Si 1.973 3.310 45.497", "Si 5.835 1.080 43.909", "Si 3.898 4.421 39.379", "Ni 5.818 1.090 46.246", "Si 5.796 1.103 48.575", "Si -1.885 5.537 47.013", "Ni 3.867 2.217 49.332", "Si 3.862 2.220 51.662", "Si -3.835 6.663 50.129", "Ni 1.937 3.331 52.422", "Si 5.787 1.108 53.181", "Ni 3.893 4.424 46.246", "Si 3.871 4.437 48.575", "Si 0.040 2.203 47.013", "Ni 1.942 5.551 49.332", "Si 1.937 5.554 51.662", "Si -1.910 3.330 50.129", "Ni 0.012 6.665 52.422", "Si 3.862 4.442 53.181", "Ni 1.968 1.090 46.246", "Si 1.947 1.103 48.575", "Si 1.964 5.537 47.013", "Ni 0.017 2.217 49.332", "Si 0.013 2.220 51.662", "Si 0.015 6.663 50.129", "Ni -1.912 3.331 52.422", "Si 1.937 1.108 53.181", "Ni 0.044 4.424 46.246", "Si 0.022 4.437 48.575", "Si 3.889 2.203 47.013", "Ni -1.908 5.551 49.332", "Si -1.912 5.554 51.662", "Si 1.940 3.330 50.129", "Ni -3.837 6.665 52.422", "Si 0.012 4.442 53.181"], "doped": ["Si -1.917 3.330 7.952", "Si 0.008 4.442 8.712", "Si 0.014 4.438 11.067", "Si 1.939 5.549 11.854", "Si 1.944 5.546 14.211", "Si -3.830 6.657 14.997", "Si -3.825 6.655 17.355", "Si -3.842 6.665 7.952", "Si 1.932 1.108 8.712", "Si 1.939 1.104 11.067", "Si 3.864 2.215 11.854", "Si 3.869 2.212 14.211", "Si -1.905 3.323 14.997", "Si -1.901 3.321 17.355", "Si 1.932 3.331 7.952", "Si 3.857 4.442 8.711", "Si 3.864 4.438 11.066", "Si -1.910 5.549 11.854", "Si -1.905 5.546 14.211", "Si 0.020 6.657 14.997", "Si 0.024 6.655 17.355", "Si 0.008 6.664 7.952", "Si 5.782 1.108 8.712", "Si 5.789 1.104 11.067", "Si 0.014 2.215 11.854", "Si 0.019 2.212 14.211", "Si 1.945 3.323 14.997", "Si 1.949 3.321 17.355", "H -1.917 3.330 6.457", "H -3.842 6.665 6.457", "H 1.932 3.330 6.457", "H 0.008 6.664 6.457", "Si 1.949 1.098 18.141", "Si 1.955 1.096 20.499", "Si 3.880 2.207 21.285", "Si 3.884 2.204 23.643", "Si -1.890 3.315 24.430", "Si -1.887 3.314 26.788", "Si 0.038 4.427 27.573", "Si 0.044 4.425 29.931", "Si 1.970 5.534 30.719", "Si 0.025 4.432 18.141", "Si 0.030 4.430 20.498", "Si 1.955 5.541 21.285", "Si 1.959 5.538 23.642", "Si -3.815 6.649 24.428", "Si -3.812 6.648 26.786", "Si 1.963 1.092 27.573", "Si 1.969 1.089 29.930", "Si 3.894 2.200 30.715", "Si 5.799 1.098 18.141", "Si 5.804 1.096 20.499", "Si 0.030 2.207 21.285", "Si 0.035 2.204 23.643", "Si 1.960 3.315 24.429", "Si 1.962 3.315 26.787", "Si 3.887 4.426 27.573", "Si 3.894 4.423 29.930", "Si -1.881 5.535 30.716", "Si 3.874 4.432 18.141", "Si 3.880 4.430 20.498", "Si -1.895 5.541 21.285", "Si -1.890 5.537 23.643", "Si 0.035 6.649 24.429", "Si 0.038 6.649 26.786", "Si 5.813 1.091 27.573", "Si 5.819 1.089 29.931", "Si 0.044 2.202 30.715", "Si 1.975 5.531 33.080", "Si -3.795 6.646 33.856", "Si -3.848 6.610 36.210", "As 1.976 1.084 37.024", "Si 1.999 1.073 39.442", "Si 3.905 2.200 33.073", "Si -1.876 3.309 33.874", "Si -1.872 3.306 36.230", "Si 0.034 4.408 37.064", "Si 0.077 4.407 39.405", "Si -1.876 5.525 33.074", "Si 0.045 6.645 33.855", "Si 0.102 6.613 36.210", "Si 5.828 1.105 37.063", "Si 5.851 1.070 39.404", "Si 0.044 2.201 33.073", "Si 1.975 3.303 33.856", "Si 1.976 3.366 36.210", "Si 3.919 4.407 37.063", "Ni -1.851 5.526 40.201", "Si -1.846 5.519 42.444", "Si 2.002 3.302 40.791", "Ni -3.773 6.627 43.199", "Si -3.797 6.642 45.512", "Si 0.074 4.405 43.920", "Ni 0.082 2.180 40.202", "Si 0.081 2.181 42.446", "Si 0.085 6.623 40.792", "Ni -1.847 3.294 43.183", "Si -1.872 3.309 45.504", "Si 2.000 1.073 43.921", "Ni 2.002 5.516 40.208", "Si 2.003 5.516 42.452", "Si -1.850 3.294 40.769", "Ni 0.080 6.626 43.200", "Si 0.053 6.642 45.512", "Si 3.927 4.406 43.920", "Ni 3.918 2.178 40.198", "Si 3.927 2.181 42.443", "Si -3.781 6.625 40.791", "Ni 2.004 3.295 43.198", "Si 1.978 3.309 45.511", "Si 5.850 1.075 43.921", "Si 3.923 4.408 39.404", "Ni 5.822 1.091 46.252", "Si 5.794 1.107 48.580", "Si -1.881 5.537 47.017", "Ni 3.864 2.219 49.335", "Si 3.862 2.220 51.662", "Si -3.837 6.665 50.132", "Ni 1.937 3.331 52.422", "Si 5.787 1.108 53.181", "Ni 3.899 4.422 46.252", "Si 3.869 4.439 48.580", "Si 0.044 2.202 47.018", "Ni 1.939 5.553 49.332", "Si 1.937 5.554 51.662", "Si -1.912 3.331 50.132", "Ni 0.012 6.665 52.422", "Si 3.862 4.442 53.181", "Ni 1.973 1.089 46.251", "Si 1.944 1.106 48.581", "Si 1.968 5.537 47.015", "Ni 0.015 2.219 49.335", "Si 0.013 2.220 51.662", "Si 0.013 6.665 50.133", "Ni -1.912 3.331 52.422", "Si 1.937 1.108 53.181", "Ni 0.046 4.422 46.252", "Si 0.018 4.438 48.580", "Si 3.892 2.203 47.018", "Ni -1.910 5.553 49.334", "Si -1.912 5.554 51.662", "Si 1.937 3.332 50.132", "Ni -3.837 6.665 52.422", "Si 0.012 4.442 53.181"]}, "notes_on_the_results": {"warnings": ["In r²SCAN the Fermi level of the doped cell lies at or past a band edge of Si. Carriers then limit the shift, which depends on the method's gap and the slab's thickness."]}, "run_times": ["r²SCAN relaxation in our DFT code, 17 runs (144 atoms): 122 to 314 s each on 16 vCPUs (AMD EPYC).", "search of the dopant's sites with the learned potential PET-MAD (144 atoms): 640 s on 16 vCPUs (AMD EPYC).", "r²SCAN single point in our DFT code, 24 runs (144 atoms): 90 to 415 s each on 16 vCPUs (AMD EPYC).", "HSE06 single point in our DFT code, 12 runs (144 atoms): 189 to 402 s each on 32 vCPUs (AMD EPYC).", "r²SCAN relaxation in our DFT code, 4 runs (576 atoms): 739 to 1,145 s each on 60 vCPUs (AMD EPYC, Intel Xeon).", "r²SCAN single point in our DFT code, 4 runs (576 atoms): 704 to 1,897 s each on 60 vCPUs (Intel Xeon).", "r²SCAN band edges of a bulk crystal in our DFT code, 2 runs (2 atoms): 5 s each on 16 vCPUs (AMD EPYC).", "HSE06 band edges of a bulk crystal in our DFT code (2 atoms): 7 s on 16 vCPUs (AMD EPYC)."]}